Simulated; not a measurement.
{"formula": "Zn2GaPN4", "space_group": "I-4", "property": "Seebeck coefficient against doping and temperature", "of": {"carriers": "electrons"}, "method": {"name": "Boltzmann equation at a constant relaxation time, on r²SCAN's bands with spin–orbit coupling", "program": "The DFT code and BoltzTraP2 26.3.1"}, "notes": ["BoltzTraP2 interpolated the bands from 363 k-points that symmetry leaves distinct, and misses further points near the edges by about 1 meV.", "Each mass is that of one parabolic band with as many electrons and the same conductivity or Seebeck coefficient.", "The values without an axis are for grains of all orientations side by side.", "While one sign of carrier conducts, the coefficient depends on how the relaxation time changes with energy, and not on its length. The second set of values has scattering in proportion to the density of states, which in doped crystals missed measurements by more, nearly always falling short, and sometimes had the wrong sign.", "The highest power factor is sought among the dopings of 10¹⁷ to 10²¹ per cm³ that give the coefficient the carriers' own sign, and leave the Fermi level within 0.5 eV of the gap.", "Doping only moves the Fermi level in the static crystal's bands, which is crude at 10²¹ per cm³. Phonon drag and polarons are left out, and whether the crystal can be so doped or so heated isn't calculated.", "The remaining notes are on the crystal's structure and ground state.", "The gap in r²SCAN is typically 20 to 30% too narrow, by our tests."], "caution": "Some of these results are doubtful; see the notes after them.", "values": {"net_doping_per_cm3": [1e+18, 1e+19, 1e+20, 1e+21], "seebeck_coefficient_microvolt_per_K": {"300 K": [-339, -156, -43, null], "600 K": [-429, -237, -84, null], "900 K": [-483, -288, -118, null]}, "seebeck_coefficient_with_scattering_by_density_of_states_microvolt_per_K": {"300 K": [-289, -117, -24, null], "600 K": [-378, -189, -50, null], "900 K": [-430, -237, -76, null]}, "seebeck_coefficient_by_axis_microvolt_per_K": {"a": {"300 K": [-339, -156, -43, null], "600 K": [-429, -237, -84, null], "900 K": [-483, -288, -119, null]}, "c": {"300 K": [-338, -156, -43, null], "600 K": [-429, -236, -84, null], "900 K": [-483, -288, -118, null]}}, "conductivity_over_relaxation_time_1e18_per_ohm_m_s": {"300 K": [0.092, 0.91, 8.2, null], "600 K": [0.088, 0.87, 8.0, null], "900 K": [0.085, 0.84, 7.8, null]}, "conductivity_over_relaxation_time_by_axis_1e18_per_ohm_m_s": {"a": {"300 K": [0.095, 0.93, 8.4, null], "600 K": [0.091, 0.9, 8.3, null], "900 K": [0.088, 0.87, 8.1, null]}, "c": {"300 K": [0.087, 0.85, 7.7, null], "600 K": [0.083, 0.82, 7.5, null], "900 K": [0.08, 0.79, 7.3, null]}}, "fermi_level_above_the_conduction_band_bottom_eV": {"300 K": [-0.03, 0.04, 0.24, null], "600 K": [-0.13, 0.01, 0.24, null], "900 K": [-0.24, -0.05, 0.22, null]}, "conductivity_mass_in_electron_masses": {"300 K": [0.31, 0.31, 0.34, null], "600 K": [0.32, 0.32, 0.35, null], "900 K": [0.33, 0.33, 0.36, null]}, "seebeck_mass_in_electron_masses": {"300 K": [0.3, 0.3, 0.31, null], "600 K": [0.3, 0.3, 0.32, null], "900 K": [0.31, 0.31, 0.32, null]}, "highest_power_factor_over_relaxation_time_1e10_W_per_m_K2_s": {"300 K": 2.2, "600 K": 6.2, "900 K": 11}, "doping_at_that_power_factor_per_cm3": {"300 K": 1e+19, "600 K": 4e+19, "900 K": 8e+19}, "seebeck_coefficient_at_that_power_factor_microvolt_per_K": {"300 K": -130, "600 K": -135, "900 K": -135}, "gap_of_these_bands_eV": 2.86}, "structure": {"cell": {"a": 4.471, "c": 8.479}, "sites": [["Zn", "2a", 0, 0, 0], ["Zn", "2c", 0, 0.5, 0.25], ["Ga", "2b", 0, 0, 0.5], ["P", "2d", 0, 0.5, 0.75], ["N", "8g", 0.2047, 0.7216, 0.6363]], "relaxed_in": "r²SCAN", "starting_structure": "a calculated one from the Alexandria database"}, "ground_state": {"method": "r²SCAN", "program": "dft", "energy_above_hull_meV_per_atom": 12, "magnetic_order": "none"}, "notes_on_the_results": {"notes": ["The bands have a gap of 2.86 eV, against a gap of 2.87 eV without spin–orbit coupling.", "Within 0.3 eV of their bottom, the conduction bands have minima at Γ (one valley).", "A null Seebeck coefficient at one doping is where the Fermi level would lie over 0.5 eV beyond the gap, which wasn't calculated.", "The remaining notes are on the crystal's structure and ground state.", "The crystal lies 12 meV per atom above another structure of this formula, one from our own calculations in space group Pc."], "on_the_method": {"known_error": "In our only tests with gaps over 1 eV in r²SCAN, on three oxides and TiCoSb, whose gaps reach 2.2 eV, it fell short of all 14 measured coefficients, typically by a third."}}, "run_times": {"this_property": ["r²SCAN+SOC single point with band energies, 3 runs (8 atoms, 5×5×5 k-mesh): from 10 s (bands at 72 k-points) to 19 s (bands at 264 k-points) on 16 vCPUs (AMD EPYC), summing to 41 s.", "BoltzTraP2, band interpolation and Boltzmann transport (8 atoms, 12 bands, 363 irreducible k-points): 11 s on 4 vCPUs (Intel Xeon).", "BoltzTraP2, band interpolation and search for valleys (8 atoms, 12 bands, 363 irreducible k-points): 5 s on 4 vCPUs (Intel Xeon).", "Together these used 12 vCPU-minutes."]}}